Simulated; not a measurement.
{"material": "amorphous In₇₀Zn₁₆Si₁₄ oxide", "family": "amorphous oxide semiconductors", "design": {"base": "In", "second": "Zn", "second_percent": 16, "third": "Si", "third_percent": 14, "fourth": null, "fourth_percent": 0}, "nominal_atomic_percent": {"In": 28.11, "O": 59.84, "Si": 5.62, "Zn": 6.43}, "method": "One cell of this glass, which learned potentials quenched from the melt and DFT then relaxed. One cell's values scatter about the glass's. Springs kept the hot anions from pairing. So fast a quench leaves more disorder than a real glass has, and the composition may really crystallise or unmix. VASP then calculated the cells in r²SCAN+rVV10 at one k-point, without spin. A cell counts as relaxed if no force is over 0.15 eV/Å. A learned potential proposes how the ions follow a strain or a field, and directions in which it slides are pinned. That can leave one cell's modulus a fifth too high. The moduli are Voigt's averages, an upper bound. Neighbours are counted within 1.32 times the cation's usual distance to its three nearest anions, and their means are over the cations. The mean bond length averages each kind of bond's median. The formation energy is from the elements' crystals and molecules, whose runs had their own cutoff and k-meshes, with no correction. The electrons' responses are plain r²SCAN's. ε∞ is from our DFT code, by perturbation theory on a 3×3×3 mesh, with the cells as VASP had relaxed them. The ions' part of κ is VASP's, with Born charges from a finite field at one k-point. The spectrum is VASP's, of independent electrons on a 3×3×3 mesh, with the empty bands raised by HSE06's shift. Tauc's line is fitted where α is 30,000 to 200,000 per cm, and no gap is given where it ends well below the cells' lowest transitions. The index is at 633 nm, from our DFT code's ε∞, with that spectrum's dispersion.", "check_against_measurements": {"summary": "Against measurements on dense films and bulk glasses of oxides and oxynitrides, this method's mean error, and its root-mean-square error in a change, were: density 1% low and 5% (45 cases); Young's modulus 18% low and 21% (29 cases); index 1% high and 3% (34 cases); dielectric constant κ 3% low and 37% (76 cases); Tauc gap 13% low and 23% (31 cases, and 1 with no value). Over amorphous materials of all sorts, they were 1% high and 2% for 50 bond lengths, and 1% high and 13% for 53 coordination numbers. No formation energy or thermal conductivity was compared. Those cases had ε∞ from VASP's finite field at one k-point, so the index and κ with our DFT code's ε∞ haven't been compared with measurements.", "properties": {"density": {"bar": "met", "least_change_taken_as_resolved": "12%"}, "Young's modulus": {"bar": "missed, with an error in a change of 21% (23% among films), against a bar of 11% and 64% for predicting no change", "least_change_taken_as_resolved": "26%"}, "refractive index": {"bar": "missed, with an error in a change of 4.1% among films, against a bar of 3.5% and 19% for predicting no change", "least_change_taken_as_resolved": "7%"}, "dielectric constant κ": {"bar": "missed, with an error in a change of 37% (45% among films), against a bar of 15% and 90% for predicting no change", "least_change_taken_as_resolved": "57%"}, "mean bond length": {"bar": "missed, with an error in a change of 2.7% among films, against a bar of 2% and 22% for predicting no change", "least_change_taken_as_resolved": "4%"}, "mean coordination number": {"bar": "missed, with an error in a change of 13% (15% among films), against a bar of 10% and 69% for predicting no change", "least_change_taken_as_resolved": "17%"}}}, "atoms_in_the_cell": {"In": 28, "O": 59, "Si": 5, "Zn": 7}, "density_g_per_cm3": 6.211, "youngs_modulus_gpa": 109.823, "mean_coordination": 5.3, "mean_bond_length_angstrom": 2.088, "formation_energy_ev_per_atom": -1.935, "static_dielectric_constant": 14.064, "refractive_index": 2.085, "bulk_modulus_gpa": 99.656, "shear_modulus_gpa": 41.715, "electronic_dielectric_constant": 4.128, "hse06_gap_between_levels_at_gamma_ev": 2.452, "failures": [], "structure_from_the_learned_potential": {"cubic_cell_side_angstrom": 10.861, "positions_angstrom": {"In": [[1.312, 4.066, 3.431], [9.303, 5.786, 2.945], [6.365, 4.622, 2.292], [4.569, 8.53, 7.442], [4.914, 1.751, 2.452], [6.589, 6.458, 5.199], [4.368, 4.146, 4.845], [9.828, 8.837, 4.274], [7.3, 9.776, 9.586], [4.92, 9.865, 0.694], [8.174, 2.91, 4.281], [8.928, 1.702, 9.346], [1.877, 1.503, 0.429], [10.692, 0.887, 3.108], [6.697, 3.846, 7.49], [4.156, 6.815, 2.034], [10.275, 9.224, 0.792], [7.78, 0.314, 1.597], [10.755, 2.494, 6.106], [2.033, 7.963, 9.917], [8.233, 0.361, 6.362], [2.368, 9.616, 2.457], [5.707, 9.542, 4.286], [2.303, 9.735, 5.738], [0.159, 4.81, 8.967], [5.398, 2.316, 10.065], [2.308, 6.144, 6.801], [10.281, 8.542, 7.776]], "O": [[10.302, 4.113, 7.175], [8.943, 7.49, 1.601], [5.557, 3.147, 1.073], [0.941, 9.686, 4.129], [3.213, 2.732, 10.143], [8.12, 6.079, 6.854], [6.047, 2.997, 3.782], [4.278, 5.765, 0.197], [8.951, 10.771, 10.696], [2.342, 4.752, 5.187], [8.293, 4.539, 1.404], [0.761, 2.54, 1.934], [1.373, 5.947, 10.586], [3.307, 0.179, 4.221], [5.042, 5.716, 3.608], [1.264, 0.417, 9.668], [5.99, 8.252, 5.967], [9.546, 1.208, 4.897], [0.109, 8.594, 9.782], [4.211, 8.703, 2.987], [1.256, 1.852, 4.588], [1.608, 1.707, 7.314], [3.749, 2.282, 5.794], [7.905, 2.645, 6.346], [9.344, 10.043, 2.637], [0.879, 7.795, 1.601], [2.241, 4.582, 8.307], [3.264, 2.77, 3.346], [10.273, 3.125, 10.144], [3.391, 7.172, 8.584], [7.69, 5.097, 4.044], [6.995, 9.1, 0.916], [6.684, 5.934, 9.06], [1.023, 9.921, 7.407], [9.218, 9.353, 6.161], [0.346, 6.698, 7.42], [5.998, 0.001, 2.613], [7.229, 8.142, 3.506], [5.444, 8.804, 9.463], [10.123, 6.845, 4.514], [3.838, 10.407, 7.052], [7.489, 0.485, 8.289], [6.361, 6.668, 1.442], [9.197, 5.813, 9.342], [2.36, 5.7, 2.284], [10.145, 0.951, 7.81], [5.45, 5.06, 6.373], [8.832, 1.971, 2.354], [5.038, 2.5, 8.022], [3.283, 8.556, 0.608], [7.357, 3.194, 9.435], [6.176, 0.515, 10.77], [0.849, 10.697, 1.503], [10.213, 3.979, 4.334], [6.362, 0.259, 5.462], [3.1, 7.846, 5.932], [3.531, 0.489, 1.356], [0.012, 5.137, 1.798], [8.292, 8.156, 8.601]], "Si": [[1.133, 6.216, 1.344], [7.383, 7.845, 1.889], [8.063, 6.549, 8.419], [2.868, 1.702, 4.562], [0.864, 0.529, 8.143]], "Zn": [[3.055, 2.801, 7.961], [9.98, 5.627, 6.024], [3.061, 4.7, 10.135], [7.94, 4.775, 10.436], [5.075, 0.986, 6.689], [5.176, 6.891, 9.864], [9.893, 3.283, 1.191]]}}, "structure_relaxed_by_dft": {"cubic_cell_side_angstrom": 10.834, "positions_angstrom": {"In": [[1.321, 4.059, 3.415], [9.286, 5.762, 2.952], [6.347, 4.606, 2.297], [4.553, 8.529, 7.421], [4.886, 1.741, 2.443], [6.571, 6.453, 5.191], [4.358, 4.141, 4.845], [9.794, 8.81, 4.246], [7.278, 9.757, 9.562], [4.905, 9.831, 0.706], [8.144, 2.899, 4.28], [8.908, 1.71, 9.32], [1.847, 1.498, 0.408], [10.666, 0.887, 3.102], [6.681, 3.862, 7.487], [4.154, 6.795, 2.019], [10.234, 9.21, 0.782], [7.761, 0.335, 1.59], [10.733, 2.47, 6.106], [2.016, 7.982, 9.849], [8.21, 0.355, 6.348], [2.344, 9.583, 2.422], [5.681, 9.535, 4.276], [2.298, 9.719, 5.697], [0.167, 4.809, 8.951], [5.375, 2.307, 10.041], [2.319, 6.127, 6.78], [10.241, 8.502, 7.74]], "O": [[10.262, 4.075, 7.183], [8.94, 7.474, 1.615], [5.542, 3.139, 1.07], [0.929, 9.686, 4.097], [3.192, 2.717, 10.12], [8.108, 6.061, 6.833], [6.018, 2.982, 3.782], [4.29, 5.73, 0.199], [8.934, 10.765, 10.663], [2.329, 4.746, 5.173], [8.276, 4.53, 1.417], [0.771, 2.539, 1.94], [1.373, 5.961, 10.555], [3.328, 0.175, 4.196], [5.025, 5.71, 3.61], [1.344, 0.335, 9.63], [5.97, 8.245, 5.952], [9.515, 1.2, 4.892], [0.073, 8.565, 9.748], [4.219, 8.696, 2.94], [1.254, 1.814, 4.591], [1.602, 1.682, 7.297], [3.739, 2.282, 5.788], [7.869, 2.643, 6.343], [9.304, 10.029, 2.627], [0.873, 7.801, 1.622], [2.242, 4.571, 8.284], [3.248, 2.77, 3.339], [10.319, 3.076, 10.121], [3.382, 7.156, 8.546], [7.67, 5.081, 4.054], [6.985, 9.076, 0.908], [6.651, 5.9, 9.023], [1.025, 9.856, 7.367], [9.187, 9.321, 6.135], [0.357, 6.662, 7.423], [5.989, 0.006, 2.608], [7.222, 8.129, 3.509], [5.422, 8.789, 9.431], [10.126, 6.83, 4.507], [3.818, 10.401, 7.031], [7.458, 0.491, 8.264], [6.358, 6.645, 1.452], [9.165, 5.785, 9.335], [2.361, 5.7, 2.279], [10.127, 0.903, 7.815], [5.418, 5.074, 6.377], [8.81, 1.982, 2.354], [5.029, 2.514, 8.005], [3.258, 8.532, 0.584], [7.346, 3.186, 9.429], [6.155, 0.513, 10.744], [0.826, 10.682, 1.473], [10.196, 3.976, 4.336], [6.346, 0.271, 5.445], [3.086, 7.832, 5.899], [3.506, 0.487, 1.346], [0.019, 5.133, 1.791], [8.258, 8.133, 8.584]], "Si": [[1.132, 6.222, 1.34], [7.375, 7.83, 1.89], [8.04, 6.525, 8.4], [2.866, 1.691, 4.555], [0.879, 0.485, 8.122]], "Zn": [[3.045, 2.793, 7.932], [9.971, 5.583, 6.001], [3.051, 4.682, 10.119], [7.883, 4.774, 10.434], [5.083, 0.999, 6.693], [5.134, 6.875, 9.811], [9.878, 3.285, 1.178]]}}, "run_times": ["r²SCAN response to a field in our DFT code, 4 runs (99 to 100 atoms): 26 to 32 s each on one H100."]}